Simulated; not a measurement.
{"formula": "NbCoRh", "space_group": "Cmcm", "property": "magnetic ground state among collinear orders", "method": {"name": "r²SCAN", "program": "dft", "known_error": "On metals of V to Ni other than oxides and halides in our tests, it told rightly whether a magnet has a net moment or is an antiferromagnet in 82 of 96, made strong magnets' net moments 14% too large on average, and gave moments to 13 of 22 that have no magnetic order. Its competing phases and elements may have used any of our builds. Put on one zero, their energies agreed within 0.13 meV per atom in nine of ten, but about one magnetic run in fifty ended in another state."}, "notes": ["The moments are spins alone, and a site's is that within a sphere whose radius is about 0.4 of its atom's shortest bond.", "r²SCAN puts the magnetic metals Cr, Fe and Co too low in energy beside many of their compounds, so one that has been made can seem unstable, most of all where that element is among its competing phases.", "Plain r²SCAN's moments in the antiferromagnetic metals that we tested were about right where the measured ones are large, but 1 to 2 μB too high where those are about 2 μB or less. Plain r²SCAN also gives moments, small or large, to many metals that have no magnetic order."], "caution": "Some of these results are doubtful; see the notes after them.", "values": {"magnetic_order": "antiferromagnetic", "kind_of_order_is_decided_in_this_method": true, "net_moment_μB_per_formula_unit": 0.0, "site_moments_μB": {"Nb": [0.08, -0.08], "Co": [1.08, -1.08], "Rh": [0.07, -0.07]}, "list_of_orders": [{"order": "the ground state's order (spins opposed in half of the Co–Co pairs at 2.67 Å, 2/3 at 6.13 Å and none at 6.18 Å)", "energy_meV_per_magnetic_atom": -8.1}, {"order": "spins opposed in half of the Co–Co pairs at 2.67 Å, 1/3 at 6.13 Å and none at 6.18 Å", "energy_meV_per_magnetic_atom": -6.5}, {"order": "spins opposed in half of the Co–Co pairs at 2.67 Å, 2/3 at 6.13 Å and all at 6.18 Å", "energy_meV_per_magnetic_atom": -5.8}, {"order": "spins opposed in half of the Co–Co pairs at 2.67 Å, 1/3 at 6.13 Å and all at 6.18 Å", "energy_meV_per_magnetic_atom": -3.1}, {"order": "parallel spins", "energy_meV_per_magnetic_atom": 0}, {"order": "spins opposed in all of the Co–Co pairs at 2.67 Å, 1/3 at 6.13 Å and all at 6.18 Å", "energy_meV_per_magnetic_atom": 9.2}]}, "structure": {"cell": {"a": 3.741, "b": 11.636, "c": 3.835}, "sites": [["Nb", "4c", 0, 0.103, 0.25], ["Co", "4c", 0, 0.7508, 0.25], ["Rh", "4c", 0, 0.4127, 0.25]], "relaxed_in": "r²SCAN", "starting_structure": "a calculated one from the Alexandria database"}, "ground_state": {"method": "r²SCAN", "program": "dft", "energy_above_hull_meV_per_atom": 75}, "notes_on_the_results": {"notes": ["By their coarse meshes of k-points, the list's energies can be several meV off.", "Spins are opposed in half of the Co–Co pairs at 2.68 Å and in all at 3.74 Å. The spins form (110) layers 1.8 Å apart, two up and two down.", "This is the lowest state found from 12 collinear starts. The list's distances and energies, per Co, are from rougher runs with fewer k-points, on the structure relaxed from parallel spins. With the two compared states relaxed and with the full k-points, this state lies 11.0 meV per Co below parallel spins. The list leaves out further states, from −2.2 up.", "In its magnetic order, a distortion shifts atoms by up to 0.02 Å, which is averaged out in the structure that is given."]}}